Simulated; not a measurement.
{"formula": "BaTm2NiO5", "space_group": "Pnma", "property": "dielectric response", "method": {"name": "r²SCAN+U (U = 2.4 eV on Ni) finite displacements for the vibrations and the Born charges, by forces and Berry phases, and HSE06 perturbation theory for the electronic permittivity, at 0 K, in its magnetic order", "program": "our DFT code", "known_error": "In our tests of this method on magnetic insulators in which HSE06 gave a value, most of them with a U, the electronic permittivity was typically 5% from the measured one (12 crystals, whose mean errors reached 10%), and the static one typically 7% (15, many measured at room temperature, whose mean errors reached 21%), but no tested crystal had 4f in the core."}, "notes": ["Perturbation theory here doesn't take r²SCAN with spin, so the electronic permittivity is HSE06's, on the same structure.", "The indices and the reflectance, at normal incidence, hold well below the gap and above the vibrations, and the polarisability is by Clausius and Mossotti's relation. A single permittivity is a mean over directions, and the single index and the reflectance follow from the mean electronic permittivity. The principal indices are listed lowest first, and the birefringence is their spread.", "Tensors have x along a and y in the plane of a and b, and a Born tensor is that of the atom at its site's listed position, with a row for each direction of the field. An element's sites are numbered in the structure's order.", "The listed frequencies are harmonic, at Γ and transverse, with each degenerate set given once. Stability away from Γ wasn't calculated.", "The remaining notes are on the crystal's structure and ground state.", "Tm is calculated as trivalent, with its 4f electrons held in the core, so their moment and levels are left out. Its PAW file is pslibrary's, regenerated with an added f projector that was set by agreement with VASP.", "Tm's empty 4f level may really lie below the conduction band, and narrow the gap.", "In our tests on oxides of divalent Mn or Ni, the gap in r²SCAN with a U was mostly too narrow, by up to 1.8 eV.", "r²SCAN+U can choose the wrong magnetic order, or give one to a crystal that really has none."], "values": {"static_permittivity": 16.3, "electronic_permittivity": 4.13, "ionic_permittivity": 12.1, "refractive_index": 2.03, "principal_refractive_indices": [2.022, 2.028, 2.043], "birefringence": 0.021, "reflectance_below_the_gap": 0.116, "electronic_polarisability_Å3_per_formula_unit": 14.4, "static_permittivity_tensor": [[15.6, 0, 0], [0, 16.8, 0], [0, 0, 16.5]], "electronic_permittivity_tensor": [[4.17, 0, 0], [0, 4.11, 0], [0, 0, 4.09]], "born_charges_e": [{"site": "Ba", "mean": 2.8, "tensor": [[2.96, 0, 0.11], [0, 2.89, 0], [0.05, 0, 2.55]]}, {"site": "Tm1", "mean": 3.68, "tensor": [[3.55, 0, -0.24], [0, 3.72, 0], [-0.24, 0, 3.77]]}, {"site": "Tm2", "mean": 3.88, "tensor": [[4.05, 0, -0.12], [0, 3.68, 0], [0.03, 0, 3.92]]}, {"site": "Ni", "mean": 1.78, "tensor": [[1.8, 0, -0.33], [0, 2.1, 0], [-0.37, 0, 1.43]]}, {"site": "O1", "mean": -2.47, "tensor": [[-2.58, 0, 0.02], [0, -2.1, 0], [-0.03, 0, -2.72]]}, {"site": "O2", "mean": -2.41, "tensor": [[-2.57, -0.24, -0.18], [-0.31, -2.55, -0.11], [-0.08, -0.04, -2.09]]}, {"site": "O3", "mean": -2.43, "tensor": [[-2.32, 0.37, 0.16], [0.37, -2.59, 0.36], [0.2, 0.34, -2.38]]}], "infrared_active_frequencies_cm-1": [80, 97, 101, 105, 108, 120, 129, 137, 142, 154, 157, 162, 180, 189, 192, 204, 246, 252, 262, 280, 291, 299, 316, 324, 344, 372, 378, 383, 405, 410, 422, 448, 477, 501, 514, 549, 571, 594, 601, 620], "permittivity_that_each_adds": [0.0, 0.15, 0.21, 0.67, 0.82, 0.09, 0.0, 0.01, 0.02, 0.0, 0.34, 0.39, 0.01, 0.32, 0.61, 1.35, 0.18, 0.38, 0.45, 0.23, 0.54, 0.86, 1.07, 1.27, 0.75, 0.44, 0.01, 0.52, 0.0, 0.08, 0.0, 0.2, 0.12, 0.04, 0.0, 0.0, 0.0, 0.0, 0.02, 0.0], "other_optical_frequencies_cm-1": [64, 70, 71, 83, 90, 98, 104, 108, 110, 115, 116, 122, 125, 126, 130, 136, 138, 140, 159, 160, 166, 175, 181, 181, 193, 200, 203, 228, 232, 249, 256, 260, 260, 274, 282, 284, 291, 292, 310, 313, 328, 328, 333, 377, 385, 385, 389, 410, 410, 411, 414, 433, 438, 443, 461, 470, 474, 484, 491, 511, 529, 556, 592, 604, 619], "highest_polar_longitudinal_frequency_cm-1": 621}, "structure": {"cell": {"a": 12.132, "b": 5.626, "c": 6.92}, "sites": [["Ba", "4c", 0.096, 0.25, 0.078], ["Tm", "4c", 0.208, 0.25, 0.6242], ["Tm", "4c", 0.4259, 0.25, 0.9011], ["Ni", "4c", 0.343, 0.25, 0.3051], ["O", "4c", 0.3955, 0.25, 0.5774], ["O", "8d", 0.0648, 0.5026, 0.6685], ["O", "8d", 0.2251, 0.5004, 0.3658]], "relaxed_in": "r²SCAN+U (U = 2.4 eV on Ni)", "starting_structure": "a measured one from the Crystallography Open Database"}, "ground_state": {"method": "r²SCAN+U", "program": "our DFT code", "energy_above_hull_meV_per_atom": 0, "magnetic_order_without_4f_moments": "antiferromagnetic"}, "notes_on_the_results": {"notes": ["Of the 12.1 that the ions add to the mean permittivity, 1.35 comes from the vibration at 204 cm⁻¹ (kinetic energy 44% Ni, 35% O and 20% Tm), 1.27 from that at 324 cm⁻¹ (65% O and 34% Ni) and 1.07 from that at 316 cm⁻¹ (87% O). The lowest vibration that adds 0.1 or more is at 97 cm⁻¹ (55% Ba and 42% Tm), and adds 0.15. The polar vibrations' mean frequency, weighted by what each adds and taken over inverse squares, is 190 cm⁻¹.", "The lowest optical vibration's kinetic energy is 58% Tm, 19% Ba and 13% O, and the highest one's 100% O.", "The structure's symmetry forbids piezoelectricity.", "For comparison, the crystal was relaxed again and calculated wholly in PBEsol, with a U of 6.2 eV on Ni. Its volume there is 1.4% smaller. Its gap on the k-mesh is then 2.27 eV. That gives a mean electronic permittivity of 4.74 and a static one of 17.8, with the lowest vibration at 64 cm⁻¹. That relaxation, and any run in PBEsol with phonons or Berry phases, count in this record's times, but not in its values."]}, "run_times": {"this_property": ["Our DFT code, r²SCAN+U finite-difference Γ-point phonons with their ground state (36 atoms, 36 k-points, spin-polarised): 2.0 h on 16 vCPUs (Intel Xeon).", "Our DFT code, r²SCAN+U single point with Berry-phase polarisation, 33 runs (36 atoms, 75 k-points, spin-polarised): 58 s to 3.3 min each on 16 vCPUs, summing to 69 min.", "Our DFT code, HSE06 single point (36 atoms, 12 k-points, spin-polarised): 10 min on 16 vCPUs (Intel Xeon).", "Our DFT code, HSE06 DFPT permittivity and Born charges with their ground state (36 atoms, 12 k-points, spin-polarised): 39 min on 32 vCPUs (Intel Xeon).", "Our DFT code, PBEsol+U single point (36 atoms, 24 k-points, spin-polarised): 3.4 min on 4 vCPUs (Intel Xeon).", "Our DFT code, PBEsol+U single point (36 atoms, 80 k-points, spin-polarised): 2.6 min on 16 vCPUs (Intel Xeon).", "Our DFT code, PBEsol+U relaxation (36 atoms, 24 k-points, spin-polarised, 8 steps): 3.6 min on 16 vCPUs (Intel Xeon).", "Our DFT code, PBEsol+U single point with band energies, 3 runs (36 atoms, 80 k-points, spin-polarised): from 3.4 min (bands at 14 k-points) to 6.6 min (bands at 60 k-points) on 16 vCPUs (Intel Xeon), summing to 14 min.", "Our DFT code, PBEsol+U DFPT Γ-point phonons, permittivity and Born charges with their ground state (36 atoms, 36 k-points, 144-point k-mesh for the field's response in a reduced basis, spin-polarised): 5.8 h on 16 vCPUs (Intel Xeon).", "Together these used 173 vCPU-hours."]}}